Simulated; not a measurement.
{"formula": "Pb2TeO5", "space_group": "C2/c", "property": "phonon spectrum", "method": {"name": "harmonic phonons by finite displacements in r²SCAN", "program": "The DFT code for the forces and phonopy 4.13 for the interpolation, with our own scripts for the force constants and sums", "known_error": "In our tests of r²SCAN on insulators without moments, the highest optical frequency at Γ, without any longitudinal shift, was typically 1.3% from the measured one (91 crystals) and the entropy at 298 K 1.2% (62), with nine in ten within about 6 and 4%, but one soft polar mode was 30% too low."}, "notes": ["The force constants are from frozen waves at 6 distinct wavevectors, on a superlattice that is at least 11 Å across.", "The LO–TO splitting is from Born charges and ε∞ found by perturbation theory with r²SCAN.", "The optical frequencies at Γ are without the shift of the longitudinal modes.", "The sums over the modes are given whether or not the crystal survives to each temperature, and leave out anharmonicity and thermal expansion.", "An instability between the calculated wavevectors could be missed, as could a weak one to a uniform strain.", "The Debye temperature is that of a Debye spectrum with the same mean frequency, and can lie far from the usual one, which rests on the sound waves.", "The dispersion's lines are in the reciprocal axes of the conventional cell, and run from Γ up to the wave that doubles the primitive cell. A point with * is interpolated, which is least sure for the lowest branches, and can make a real mode imaginary. At ζ = 0 the longitudinal modes have their shift for that direction.", "Wavevectors q are in the reciprocal axes of the conventional cell.", "The vibrations are calculated without spin–orbit coupling, which can shift them with such heavy atoms.", "The remaining notes are on the crystal's structure and ground state.", "The gap in r²SCAN is typically 20 to 30% too narrow, by our tests.", "With spin–orbit coupling a gap in r²SCAN is usually too narrow, so it needn't be nearer the real one than the gap without."], "structure": {"cell": {"a": 13.125, "b": 5.761, "c": 7.564, "beta": 123.87}, "sites": [["Pb", "8f", 0.1587, 0.4907, 0.0026], ["Te", "4a", 0, 0, 0], ["O", "4e", 0, 0.1247, 0.25], ["O", "8f", 0.0553, 0.2978, 0.6282], ["O", "8f", 0.165, 0.1102, 0.1304]], "relaxed_in": "r²SCAN", "starting_structure": "a measured one from the Crystallography Open Database"}, "values": {"has_imaginary_modes": false, "highest_frequency_cm-1": 706, "optical_frequencies_at_gamma_cm-1": [42, 51, 63, 67, 68, 73, 74, 94, 98, 100, 101, 129, 131, 143, 180, 183, 196, 200, 234, 242, 251, 284, 305, 321, 325, 333, 356, 376, 377, 392, 406, 416, 442, 445, 453, 536, 542, 551, 558, 591, 594, 640, 652, 686, 691], "highest_longitudinal_frequency_at_gamma_cm-1": 706, "frequencies_at_zone_boundary_cm-1": {"q = (1, 0, 0)": [36, 41, 45, 53, 57, 57, 68, 68, 70, 89, 99, 105, 108, 116, 128, 141, 148, 176, 205, 215, 219, 226, 251, 266, 269, 296, 297, 316, 336, 365, 373, 382, 407, 416, 416, 440, 445, 493, 534, 555, 572, 605, 618, 620, 622, 675, 682, 690], "q = (1, 0, 1/2)": [38, 38, 51, 51, 60, 60, 72, 72, 84, 84, 90, 90, 101, 101, 139, 139, 172, 172, 189, 189, 214, 214, 260, 260, 290, 290, 320, 320, 352, 352, 382, 382, 412, 412, 429, 429, 469, 469, 544, 544, 568, 568, 618, 618, 640, 640, 690, 690], "q = (1/2, 1/2, 0)": [38, 43, 48, 53, 56, 61, 62, 68, 69, 79, 89, 94, 101, 113, 116, 146, 150, 165, 177, 178, 203, 232, 246, 274, 287, 311, 315, 328, 331, 352, 362, 373, 409, 410, 428, 437, 478, 479, 530, 536, 558, 600, 603, 610, 634, 683, 692, 695], "q = (0, 0, 1/2)": [38, 38, 47, 47, 59, 59, 73, 73, 86, 86, 101, 101, 114, 114, 138, 138, 169, 169, 181, 181, 221, 221, 271, 271, 305, 305, 319, 319, 355, 355, 373, 373, 409, 409, 427, 427, 460, 460, 558, 558, 577, 577, 618, 618, 633, 633, 689, 689], "q = (1/2, 1/2, 1/2)": [44, 44, 51, 54, 58, 61, 69, 74, 78, 84, 88, 94, 107, 118, 129, 139, 154, 155, 170, 178, 206, 212, 278, 279, 293, 295, 331, 333, 346, 352, 362, 363, 384, 403, 428, 430, 476, 477, 545, 555, 556, 575, 605, 616, 652, 656, 691, 691]}, "dispersion_cm-1": {"(ζ, 0, 0)": {"ζ = 0": [0, 0, 0, 42, 51, 63, 67, 68, 73, 86, 94, 97, 100, 129, 131, 143, 159, 180, 183, 196, 200, 234, 242, 252, 284, 310, 321, 325, 333, 376, 377, 388, 406, 417, 424, 442, 445, 453, 536, 542, 551, 559, 591, 640, 651, 682, 686, 691], "ζ = 1/2*": [26, 27, 39, 47, 53, 65, 66, 73, 75, 81, 87, 99, 110, 117, 133, 144, 152, 178, 198, 200, 212, 232, 243, 260, 276, 303, 313, 321, 332, 370, 377, 383, 403, 414, 423, 434, 444, 480, 539, 554, 554, 571, 600, 632, 648, 676, 686, 691], "ζ = 1": [36, 41, 45, 53, 57, 57, 68, 68, 70, 89, 99, 105, 108, 116, 128, 141, 148, 176, 205, 215, 219, 226, 251, 266, 269, 296, 297, 316, 336, 365, 373, 382, 407, 416, 416, 440, 445, 493, 534, 555, 572, 605, 618, 620, 622, 675, 682, 690]}, "(0, ζ, 0)": {"ζ = 0": [0, 0, 0, 42, 51, 63, 67, 68, 73, 74, 94, 98, 100, 101, 129, 143, 178, 180, 183, 196, 210, 234, 242, 251, 287, 305, 321, 325, 342, 356, 377, 380, 392, 417, 442, 445, 449, 494, 536, 542, 551, 558, 594, 594, 652, 686, 691, 706], "ζ = 1/2*": [35, 44, 48, 53, 58, 59, 64, 69, 72, 75, 92, 95, 107, 110, 113, 135, 165, 167, 172, 179, 204, 233, 246, 274, 289, 309, 313, 327, 329, 353, 362, 368, 411, 411, 428, 435, 479, 483, 532, 546, 558, 572, 605, 621, 640, 682, 692, 692], "ζ = 1": [36, 41, 45, 53, 57, 57, 68, 68, 70, 89, 99, 105, 108, 116, 128, 141, 148, 176, 205, 215, 219, 226, 251, 266, 269, 296, 297, 316, 336, 365, 373, 382, 407, 416, 416, 440, 445, 493, 534, 555, 572, 605, 618, 620, 622, 675, 682, 690]}, "(0, 0, ζ)": {"ζ = 0": [0, 0, 0, 42, 51, 63, 67, 68, 73, 92, 94, 97, 100, 113, 129, 131, 143, 181, 183, 196, 200, 242, 251, 284, 292, 321, 325, 325, 333, 362, 376, 377, 406, 417, 442, 445, 453, 453, 536, 542, 551, 575, 591, 640, 647, 653, 686, 691], "ζ = 1/4*": [22, 31, 44, 47, 51, 63, 68, 70, 79, 85, 93, 108, 113, 117, 121, 134, 156, 169, 192, 192, 199, 237, 266, 278, 291, 316, 319, 331, 334, 362, 366, 391, 401, 416, 431, 435, 456, 458, 548, 555, 560, 569, 602, 633, 639, 648, 686, 691], "ζ = 1/2": [38, 38, 47, 47, 59, 59, 73, 73, 86, 86, 101, 101, 114, 114, 138, 138, 169, 169, 181, 181, 221, 221, 271, 271, 305, 305, 319, 319, 355, 355, 373, 373, 409, 409, 427, 427, 460, 460, 558, 558, 577, 577, 618, 618, 633, 633, 689, 689]}}, "density_of_states": {"bin_width_cm-1": 40, "percent_of_modes": [3, 16, 11, 5, 7, 4, 4, 5, 7, 5, 7, 4, 1, 5, 3, 5, 3, 5]}, "mean_frequency_cm-1": 299, "mean_frequency_by_element_cm-1": {"Pb": 79, "Te": 241, "O": 399}, "debye_temperature_of_the_mean_frequency_K": 574, "widest_gap_cm-1": 36, "branch_groups": [{"branches": 38, "range_cm-1": [0, 494], "kinetic_energy_percent": {"O": 54, "Pb": 32, "Te": 14}}, {"branches": 10, "range_cm-1": [530, 706], "kinetic_energy_percent": {"O": 94}}], "zero_point_energy_meV_per_atom": 55.6, "vibrational_free_energy_meV_per_atom": {"50 K": 55, "100 K": 51, "200 K": 36, "298 K": 13, "600 K": -97, "1000 K": -298}, "vibrational_entropy_J_per_K_mol_atoms": {"50 K": 4.0, "100 K": 9.7, "200 K": 19.1, "298 K": 26.6, "600 K": 42.0, "1000 K": 54.3}, "isochoric_heat_capacity_J_per_K_mol_atoms": {"50 K": 6.0, "100 K": 10.6, "200 K": 16.9, "298 K": 20.2, "600 K": 23.5, "1000 K": 24.4}, "isochoric_specific_heat_at_298_K_J_per_g_K": 0.26, "mean_on_site_force_constant_N_per_m": {"Pb": 103, "Te": 638, "O": 179}, "rms_displacement_along_one_axis_at_298_K_Å": {"Pb": 0.102, "Te": 0.072, "O": 0.107}, "rms_displacement_along_one_axis_at_0_K_Å": {"Pb": 0.036, "Te": 0.03, "O": 0.061}, "rms_displacement_by_axis_at_298_K_Å": {"Pb": {"a": 0.103, "b": 0.103, "c": 0.089}, "Te": {"a": 0.078, "b": 0.073, "c": 0.067}, "O": {"a": 0.113, "b": 0.107, "c": 0.099}}}, "ground_state": {"method": "r²SCAN", "program": "dft", "energy_above_hull_meV_per_atom": 0, "magnetic_order": "none"}, "notes_on_the_results": {"notes": ["The zone's boundary is listed only where a wave doubles the cell. The softest mode there has 92% of its kinetic energy on Pb. Pb moves furthest."]}, "run_times": {"this_property": ["r²SCAN single point, 29 runs (16 atoms, 64 k-points): 23 to 35 s each on 4 vCPUs (AMD EPYC), summing to 13 min.", "r²SCAN single point, 89 runs (32 atoms, 32 k-points): 12 to 25 s each on 16 vCPUs (AMD EPYC), summing to 27 min.", "r²SCAN DFPT permittivity and Born charges with their ground state (16 atoms, 72 k-points, further k-points of its own for the field's response): 18 s on 16 vCPUs (AMD EPYC).", "phonopy, phonon spectrum and thermal properties from given force constants (16 atoms): 8 s on 4 vCPUs (AMD EPYC).", "phonopy, phonon density of states from given force constants (16 atoms): 10 s on 4 vCPUs (Intel Xeon).", "phonopy, phonon dispersion from given force constants (16 atoms): 2 s on 4 vCPUs (AMD EPYC).", "Together these used 8.1 vCPU-hours."]}}